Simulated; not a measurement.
{"formula": "RbCaNpCl6", "space_group": "P-31c", "property": "refractive index and optical absorption", "method": {"name": "r²SCAN+rVV10 by independent particles, moved to HSE06's gap, without excitons, local fields, phonons or spin–orbit coupling", "program": "dft", "known_error": "We have no test on magnets, and in our tests on 54 other crystals with direct gaps over 1.2 eV, it missed the refractive index measured below the gap by 3% on average."}, "notes": ["In a magnet one shift for all transitions is crude, and those within an ion's own shell, which colour many such crystals, are missing. Its magnetic order, with its orbitals, has less symmetry than the given structure, and so adds to any difference between polarisations. Domains, or warmth, would average that part out. With Np, spin–orbit coupling could lower the edge by anything from almost nothing to about 1.2 eV, and no value from this spectrum is corrected for that. If p, d or f levels of Np form a band edge, spin–orbit coupling mixes them, which can brighten a weak or forbidden transition, though not one that parity forbids, and can shrink the spread between polarisations. r²SCAN+rVV10 misplaces the f levels of Np, so the transitions from or to them are unreliable.", "Spin–orbit coupling, which is left out, splits a partly filled f shell, and may change the gap and this spectrum markedly.", "The onsets share the error of HSE06's gap. We have no test on such magnets, and in our tests on four magnetic dioxides of actinides HSE06 missed the measured gap by 0.3 eV on average.", "The remaining notes are on the crystal's structure and ground state.", "A partly filled 5f shell has several states in r²SCAN, and a calculation can end in one that is up to 0.1 eV per atom above the lowest, with another gap and another ranking of the magnetic orders.", "The ground state's moments on neptunium are the spins alone, without the orbital moments that spin–orbit coupling brings. The real moments on neptunium, and their order, may be quite different, or they may vanish.", "r²SCAN puts the filled 5f levels of neptunium too high and the empty ones too low, so the real gap may be much wider than r²SCAN's, as it was by 1.5 to 2 eV in our tests of three dioxides.", "With spin–orbit coupling a gap in r²SCAN+rVV10 is usually too narrow, so it needn't be nearer the real one than the gap without.", "r²SCAN+rVV10 can choose the wrong magnetic order, or give one to a crystal that really has none."], "caution": "Some of these results are doubtful; see the notes after them.", "structure": {"cell": {"a": 7.215, "c": 13.296}, "sites": [["Rb", "2b", 0, 0, 0], ["Ca", "2c", "1/3", "2/3", 0.25], ["Np", "2d", "2/3", "1/3", 0.25], ["Cl", "12i", -0.0022, 0.3744, 0.6347]], "relaxed_in": "r²SCAN+rVV10", "starting_structure": "a calculated one from the Alexandria database"}, "values": {"refractive_index_at_long_wavelengths": 1.61, "electronic_permittivity": 2.6, "refractive_index_at_589_nm": 1.63, "refractive_index_at_589_nm_by_polarisation": {"across c": 1.64, "along c": 1.61}, "birefringence_at_long_wavelengths": 0.035, "birefringence_at_589_nm": 0.04, "abbe_number": 45, "onset_of_direct_absorption_at_1_per_μm_eV": 5.09, "onset_above_band_gap_eV": 1.26, "onset_of_direct_absorption_at_10_per_μm_eV": 5.23, "direct_absorption_at_589_nm_per_μm": 0, "efficiency_of_an_ideal_solar_cell_0.5_μm_thick_by_direct_absorption_percent": 0.0}, "ground_state": {"method": "r²SCAN+rVV10", "program": "dft", "energy_above_hull_meV_per_atom": 65, "magnetic_order": "ferromagnetic", "kind_of_order_is_decided_in_this_method": false}, "notes_on_the_results": {"notes": ["Every transition is moved up by 1.93 eV, which makes the least direct gap 3.86 eV, as in HSE06. The band gap in HSE06 is 3.82 eV, and without phonons nothing is absorbed between the two.", "The transition across r²SCAN+rVV10's least direct gap, at Γ, is forbidden or nearly so: its Kane energy 2|p|²/m is under 0.01 eV. No transition at that point up to 3.0 eV higher has a mean Kane energy of 1 eV.", "Direct absorption that is under 1 per μm, but can still matter in a thick piece, begins at the least direct gap of 3.86 eV.", "Some polarisation reaches 1 per μm at 3.97 eV, but from 4.15 to 5.06 eV none does, and only at 5.21 eV do they all. By axis, it is first reached at 4.12 eV across c and 5.18 eV along c. In between, the strongest absorption falls back to 0.00 per μm, at 4.46 eV.", "Up to 11 eV, the mean ε₂, smoothed by 0.1 eV, has 5 peaks, of which the lowest in energy and the most prominent are 1.4 at 5.4 eV, 3.3 at 8.8 eV, 3.0 at 9.8 eV and 3.5 at 10.7 eV.", "The order of its spins splits polarisations that the given structure makes alike, so the spread of the onsets is unsure, and the birefringence may owe something to that order.", "A weaker band lies below the main absorption, and the onset at 1 per μm may be either's.", "The remaining notes are on the crystal's structure and ground state.", "The magnetic order is undecided, since the lowest states are too close to rank with confidence. The spins lie 7.2 Å or more apart and hardly couple, so they would be paramagnetic at all but the lowest temperatures.", "A distortion to a lower symmetry strains the crystal by up to 0.9% and shifts atoms by up to 0.04 Å, which is averaged out in the structure that is given."]}, "run_times": {"this_property": ["HSE06 single point with band energies, 2 runs (18 atoms, 18 k-points, bands at 5 k-points, spin-polarised): 3.2 to 5.0 min each on 32 vCPUs (Intel Xeon).", "PBEsol+U single point, 2 runs (18 atoms, 4 k-points, spin-polarised): 19 s to 2.5 min each on 4 vCPUs (Intel Xeon).", "PBEsol+U search for the lowest filling of the orbitals (18 atoms, 4 k-points, spin-polarised, light settings): 4.2 min on 4 vCPUs (Intel Xeon).", "r²SCAN+rVV10 single point with independent-particle optics, 2 runs (18 atoms, 60 k-points, spin-polarised): 56 s (1 k-point for the optics, 70 empty bands) and 21 min (137 empty bands, k·p interpolation between the k-points) on 16 vCPUs.", "Together these used 11 vCPU-hours."]}}